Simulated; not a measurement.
{"formula": "C8H10O3", "space_group": "P-1", "property": "effective masses", "method": {"name": "r²SCAN+rVV10 without spin–orbit coupling or phonons, as the bare bands' conductivity masses, averaged over each edge's carriers at 300 K", "program": "The DFT code and BoltzTraP2 26.3.1"}, "notes": ["A carrier's mass is the harmonic mean over directions.", "The distance to the next band is the least at one k-point, among the states within 0.1 eV of the edge.", "A density-of-states mass gives the effective density of states at 300 K, and can lie under the conductivity mass where a band isn't parabolic.", "Coordinates of k are in the reciprocal axes of the conventional cell.", "The remaining notes are on the crystal's structure and ground state.", "In a crystal of molecules, the gap in r²SCAN+rVV10 was typically 35 to 45% narrower than by G₀W₀ in our tests."], "structure": {"cell": {"a": 4.962, "b": 8.335, "c": 9.622, "alpha": 104.96, "beta": 101.41, "gamma": 101.69}, "sites": [["C", "2i", 0.0148, 0.2355, 0.3942], ["C", "2i", 0.1143, 0.133, 0.2687], ["C", "2i", 0.202, 0.8725, 0.5566], ["C", "2i", 0.2605, 0.7412, 0.0416], ["C", "2i", 0.3224, 0.2502, 0.2236], ["C", "2i", 0.391, 0.538, 0.8242], ["C", "2i", 0.3935, 0.6916, 0.9182], ["C", "2i", 0.425, 0.4246, 0.2671], ["H", "2i", 0.0702, 0.9402, 0.8266], ["H", "2i", 0.0806, 0.6681, 0.6395], ["H", "2i", 0.167, 0.6265, 0.0681], ["H", "2i", 0.1925, 0.3086, 0.4925], ["H", "2i", 0.2071, 0.0363, 0.303], ["H", "2i", 0.0932, 0.804, 0.0138], ["H", "2i", 0.2742, 0.4126, 0.8217], ["H", "2i", 0.3692, 0.5156, 0.3511], ["H", "2i", 0.4204, 0.8304, 0.1411], ["H", "2i", 0.4449, 0.8612, 0.424], ["O", "2i", 0.2859, 0.7837, 0.4471], ["O", "2i", 0.2962, 0.0299, 0.6138], ["O", "2i", 0.4321, 0.1771, 0.1106]], "relaxed_in": "r²SCAN+rVV10", "starting_structure": "a measured one from the Crystallography Open Database"}, "values": {"electron_mass_mₑ": 5.0, "electron_masses_by_direction_mₑ": {"at 14° from [11−1]": 3.1, "at 15° from [111]": 5.2, "at 23° from [1−10]": 10}, "electron_density_of_states_mass_mₑ": 6.3, "effective_density_of_conduction_states_at_300_K_per_cm3": 4e+20, "conduction_bottom_at": "near k = (0.16, −0.16, 0.05)", "distance_to_the_next_conduction_band_eV": 0.34, "hole_mass_mₑ": 12, "hole_masses_by_direction_mₑ": {"at 7° from a": 6.6, "at 9° from [01−1]": 16, "at 4° from [111]": 31}, "hole_density_of_states_mass_mₑ": 9.0, "effective_density_of_valence_states_at_300_K_per_cm3": 6.8e+20, "valence_top_at": "zone-boundary point k = (0.5, 0, 0)", "distance_to_the_next_valence_band_eV": 0.1}, "ground_state": {"method": "r²SCAN+rVV10", "program": "dft", "energy_above_hull_meV_per_atom": 168, "magnetic_order": "none"}, "notes_on_the_results": {"notes": ["The remaining notes are on the crystal's structure and ground state.", "Its volume ends 10% smaller than in the measured structure from which it began. The calculation leaves out thermal and zero-point expansion."], "on_the_method": {"known_error": "We have no test on crystals of molecules or on bands as narrow as its electrons' and holes', whose masses depend strongly on the functional, and whose real carriers often hop as small polarons."}}, "run_times": {"this_property": ["r²SCAN+rVV10 single point with band energies, 5 runs (42 atoms, 36 k-points): from 8 s (bands at 1 k-point) to 61 s (bands at 320 k-points) on 16 vCPUs (Intel Xeon), summing to 2.7 min.", "BoltzTraP2, band interpolation and Boltzmann transport (42 atoms, 4 bands, 357 irreducible k-points): 3 s on 4 vCPUs (AMD EPYC).", "Together these used 43 vCPU-minutes."]}}